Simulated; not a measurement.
{"material": "amorphous Al₀.₆Ti₀.₄O₁.₇ on Si", "family": "amorphous insulators on silicon, germanium and other cubic channels", "design": {"channel": "Si", "host": "Al", "guest": "Ti", "share": 0.4, "nitrogen": 0}, "what": "one cell of amorphous Al₀.₆Ti₀.₄O₁.₇", "formula": "Al26Ti17O73", "method": "Quenched from the melt with the learned potential PET-MAD, which also gave the vibrations, and relaxed with its cell in r²SCAN (our DFT code). The gap with vibrations is from one snapshot, so its difference from the gap at rest is noisy. A gap is at Γ. It passes over one filled level for every 20 anions, and up to as many empty ones that are spread over fewer than ten atoms. The optical permittivity is from r²SCAN in VASP.", "check_against_measurements": {"summary": "This method failed its check, against internal photoemission from one group on 12 channels and photoemission from seven groups on silicon. Between channels, a change in the insulator's conduction edge over the channel's valence edge was 0.68 eV off (root mean square), where 0.5 was allowed and predicting no change gives 0.70. A change of insulator was 0.69 eV off for electrons, against 0.64, and 0.87 for holes, against 0.92. Without silica, both were about twice as far off as predicting no change. Against internal photoemission, the conduction edges of insulators other than silica lay 0.5 eV too low on silicon, on average, and 0.5 eV too high on germanium. Barriers for holes were 0.7 eV too high on average, and Al₂O₃'s and HfO₂'s on silicon 0.9 to 2.3 eV too high. Nine of the alloy channels weren't compared, SiGe among them. The channel's gap, which the barrier for electrons subtracts, is unchecked, as are the density, the permittivity and the bonds.", "properties": {}}, "caveats": ["By our own rule, a cell is partly crystallised if its cations' strongest Bragg peak is over half a perfect crystal's. Glassy ones have 0.15 to 0.4 of it, and some lie between.", "The hybrid's gaps of these glasses can miss those of real films by about 2 eV either way. Silica's is 9.9 eV against a measured 8.9 (Afanas'ev and Stesmans, 2000)."], "quench_ps": 14.1, "partly_crystallised": false, "density_g_cm3": 3.106, "optical_permittivity_zz": 3.375, "gap_ev": {"r2scan": 3.431, "hse06": 4.732, "dielectric_dependent_pbe0": 5.95, "dielectric_dependent_pbe0_with_vibrations": 5.627}, "cations": {"Al": {"anions_around": 4.5, "median_bond_angstrom": 1.796}, "Ti": {"anions_around": 5.294, "median_bond_angstrom": 1.927}}, "largest_force_left_ev_angstrom": 0.017, "structure_from_learned_potential": {"lattice_angstrom": [[11.317, 0.0, 0.0], [0.0, 11.317, 0.0], [0.0, 0.0, 11.317]], "sites_fractional": [["O", 0.1983, 0.7243, 0.8209], ["Al", 0.6053, 0.9244, 0.5563], ["O", 0.214, 0.5514, 0.1048], ["O", 0.9097, 0.4454, 0.7256], ["Al", 0.8072, 0.4653, 0.6096], ["O", 0.4474, 0.5926, 0.245], ["Ti", 0.0584, 0.9612, 0.0913], ["Ti", 0.3657, 0.8613, 0.0964], ["Ti", 0.5747, 0.8038, 0.8495], ["O", 0.9475, 0.1988, 0.3848], ["O", 0.0646, 0.2584, 0.8096], ["Al", 0.0676, 0.7752, 0.8862], ["O", 0.1689, 0.1739, 0.4202], ["Ti", 0.5522, 0.0629, 0.0059], ["O", 0.6546, 0.0832, 0.8871], ["Ti", 0.49, 0.2869, 0.127], ["Al", 0.4343, 0.9041, 0.3735], ["Al", 0.5201, 0.2686, 0.3849], ["O", 0.4155, 0.1495, 0.044], ["Ti", 0.1055, 0.701, 0.198], ["O", 0.3688, 0.2445, 0.4227], ["O", 0.8535, 0.9975, 0.709], ["O", 0.6264, 0.5016, 0.4387], ["O", 0.7006, 0.8382, 0.9527], ["O", 0.0262, 0.0587, 0.2327], ["Ti", 0.6422, 0.0699, 0.2898], ["O", 0.1006, 0.0815, 0.6478], ["O", 0.7906, 0.9583, 0.2996], ["Ti", 0.9569, 0.9466, 0.3412], ["O", 0.478, 0.9207, 0.9687], ["O", 0.6312, 0.3946, 0.8909], ["Ti", 0.9361, 0.5207, 0.88], ["O", 0.069, 0.298, 0.5669], ["O", 0.0185, 0.783, 0.6198], ["O", 0.4975, 0.1535, 0.2633], ["O", 0.071, 0.7913, 0.0374], ["O", 0.3907, 0.7068, 0.0092], ["Al", 0.663, 0.6583, 0.493], ["Ti", 0.2465, 0.1258, 0.0053], ["O", 0.2659, 0.7573, 0.1805], ["O", 0.5553, 0.3074, 0.5351], ["Al", 0.6791, 0.233, 0.5948], ["Al", 0.2406, 0.2881, 0.5117], ["O", 0.7936, 0.7637, 0.1755], ["Al", 0.9799, 0.439, 0.2302], ["Al", 0.302, 0.1316, 0.3359], ["Ti", 0.2477, 0.4419, 0.9917], ["O", 0.4562, 0.8545, 0.5252], ["O", 0.0551, 0.8527, 0.241], ["O", 0.8479, 0.4139, 0.301], ["O", 0.9942, 0.6559, 0.8144], ["Al", 0.8249, 0.2932, 0.3864], ["O", 0.0601, 0.4483, 0.9511], ["O", 0.6884, 0.5397, 0.155], ["Al", 0.0301, 0.2783, 0.9724], ["Al", 0.94, 0.6945, 0.5146], ["O", 0.451, 0.4619, 0.6974], ["O", 0.9076, 0.7825, 0.392], ["O", 0.6536, 0.6905, 0.3379], ["O", 0.7049, 0.8169, 0.5023], ["Al", 0.4148, 0.7334, 0.615], ["Al", 0.0435, 0.3678, 0.7006], ["O", 0.6226, 0.2327, 0.0544], ["Al", 0.7587, 0.8039, 0.342], ["Al", 0.5784, 0.5011, 0.7955], ["O", 0.6503, 0.0756, 0.5931], ["O", 0.0123, 0.3086, 0.1403], ["O", 0.8329, 0.5851, 0.9734], ["O", 0.2026, 0.2874, 0.9877], ["O", 0.0755, 0.1117, 0.0137], ["O", 0.5282, 0.636, 0.5736], ["Ti", 0.1284, 0.6524, 0.6737], ["O", 0.6685, 0.4722, 0.6721], ["Al", 0.8177, 0.6154, 0.1234], ["Al", 0.0402, 0.15, 0.5091], ["O", 0.2641, 0.4445, 0.5154], ["O", 0.9665, 0.5862, 0.1768], ["O", 0.596, 0.6475, 0.8426], ["O", 0.9883, 0.9956, 0.4866], ["O", 0.3118, 0.9871, 0.3683], ["Al", 0.2973, 0.4385, 0.6854], ["O", 0.1501, 0.6306, 0.3296], ["Al", 0.71, 0.0467, 0.7404], ["Al", 0.1475, 0.5103, 0.4288], ["O", 0.9018, 0.9608, 0.0465], ["Al", 0.3365, 0.6752, 0.8654], ["O", 0.3959, 0.3983, 0.061], ["Al", 0.1805, 0.1713, 0.7483], ["O", 0.2401, 0.9677, 0.0748], ["O", 0.6498, 0.0099, 0.1296], ["O", 0.7993, 0.3245, 0.5379], ["O", 0.0971, 0.3976, 0.329], ["Ti", 0.0808, 0.2199, 0.2611], ["O", 0.6919, 0.2044, 0.3674], ["O", 0.5335, 0.3703, 0.266], ["Ti", 0.9971, 0.9474, 0.6785], ["O", 0.4594, 0.8722, 0.2199], ["O", 0.8113, 0.6088, 0.5439], ["O", 0.0472, 0.5804, 0.5298], ["O", 0.0443, 0.9126, 0.823], ["Ti", 0.7186, 0.2667, 0.9053], ["O", 0.6213, 0.8995, 0.7231], ["O", 0.7268, 0.2175, 0.7427], ["Al", 0.5468, 0.4671, 0.5692], ["O", 0.3151, 0.5175, 0.8624], ["O", 0.264, 0.097, 0.8538], ["Al", 0.3454, 0.6266, 0.1417], ["O", 0.422, 0.7641, 0.7688], ["O", 0.2733, 0.277, 0.671], ["O", 0.5741, 0.9787, 0.3976], ["Ti", 0.7664, 0.894, 0.0831], ["O", 0.1479, 0.4873, 0.7135], ["O", 0.2703, 0.6726, 0.6063], ["Ti", 0.5923, 0.539, 0.2763], ["O", 0.8683, 0.301, 0.9437], ["O", 0.231, 0.186, 0.2056]]}, "structure_after_r2scan": {"lattice_angstrom": [[11.287, 0.061, -0.056], [0.061, 11.125, -0.082], [-0.056, -0.082, 11.426]], "sites_fractional": [["O", 0.1978, 0.7218, 0.8208], ["Al", 0.604, 0.9285, 0.555], ["O", 0.2034, 0.5547, 0.0994], ["O", 0.9089, 0.4455, 0.726], ["Al", 0.8078, 0.466, 0.6093], ["O", 0.4497, 0.5973, 0.2487], ["Ti", 0.0616, 0.9556, 0.0943], ["Ti", 0.3687, 0.8477, 0.1012], ["Ti", 0.5757, 0.8083, 0.848], ["O", 0.9474, 0.1947, 0.3853], ["O", 0.0677, 0.2578, 0.8116], ["Al", 0.0689, 0.7785, 0.8855], ["O", 0.1714, 0.1706, 0.4204], ["Ti", 0.547, 0.0648, 0.0058], ["O", 0.6479, 0.0878, 0.8871], ["Ti", 0.4847, 0.2986, 0.1259], ["Al", 0.4372, 0.8996, 0.3702], ["Al", 0.5207, 0.2677, 0.3855], ["O", 0.4131, 0.161, 0.041], ["Ti", 0.1134, 0.6923, 0.1967], ["O", 0.3718, 0.2388, 0.4266], ["O", 0.8516, 1.0, 0.7089], ["O", 0.6275, 0.5024, 0.4394], ["O", 0.7049, 0.843, 0.9476], ["O", 0.0313, 0.0568, 0.2334], ["Ti", 0.6388, 0.0695, 0.2864], ["O", 0.1033, 0.0791, 0.6471], ["O", 0.7905, 0.9625, 0.3001], ["Ti", 0.959, 0.9474, 0.3395], ["O", 0.4783, 0.9193, 0.9696], ["O", 0.6283, 0.3981, 0.8922], ["Ti", 0.9318, 0.5272, 0.8775], ["O", 0.0698, 0.2963, 0.5688], ["O", 0.0173, 0.7837, 0.6201], ["O", 0.4921, 0.1526, 0.2595], ["O", 0.0747, 0.79, 0.0356], ["O", 0.3936, 0.6948, 0.0065], ["Al", 0.6638, 0.6615, 0.4924], ["Ti", 0.2468, 0.1197, 0.0058], ["O", 0.2737, 0.7449, 0.1788], ["O", 0.5549, 0.3101, 0.5346], ["Al", 0.6777, 0.2378, 0.6001], ["Al", 0.2446, 0.2832, 0.5157], ["O", 0.7899, 0.7651, 0.1747], ["Al", 0.9756, 0.4377, 0.2341], ["Al", 0.3066, 0.1287, 0.3332], ["Ti", 0.2309, 0.4455, 0.9829], ["O", 0.4555, 0.8584, 0.5241], ["O", 0.0566, 0.8481, 0.2387], ["O", 0.8457, 0.4132, 0.3058], ["O", 0.9899, 0.6614, 0.814], ["Al", 0.8235, 0.2907, 0.3888], ["O", 0.0563, 0.4488, 0.9478], ["O", 0.687, 0.5366, 0.1542], ["Al", 0.0279, 0.2734, 0.9746], ["Al", 0.9388, 0.6961, 0.5128], ["O", 0.4522, 0.4666, 0.6959], ["O", 0.9079, 0.7816, 0.3894], ["O", 0.6555, 0.6923, 0.3387], ["O", 0.7068, 0.8211, 0.5019], ["Al", 0.4142, 0.7384, 0.6152], ["Al", 0.0434, 0.3663, 0.7021], ["O", 0.6185, 0.2417, 0.0583], ["Al", 0.7587, 0.8074, 0.3417], ["Al", 0.5799, 0.5024, 0.7931], ["O", 0.6478, 0.0797, 0.5945], ["O", 0.0121, 0.3086, 0.1413], ["O", 0.8291, 0.5888, 0.9731], ["O", 0.2049, 0.2879, 0.9923], ["O", 0.0775, 0.1107, 0.0146], ["O", 0.5297, 0.6407, 0.5732], ["Ti", 0.1283, 0.6543, 0.6718], ["O", 0.6694, 0.4709, 0.6716], ["Al", 0.8151, 0.6142, 0.1234], ["Al", 0.0425, 0.1477, 0.508], ["O", 0.2649, 0.442, 0.5182], ["O", 0.9643, 0.5838, 0.1768], ["O", 0.5993, 0.6504, 0.8409], ["O", 0.9916, 0.9914, 0.4858], ["O", 0.3114, 0.9799, 0.3574], ["Al", 0.2988, 0.4378, 0.6912], ["O", 0.1537, 0.6265, 0.3303], ["Al", 0.7067, 0.0492, 0.7412], ["Al", 0.1489, 0.508, 0.4308], ["O", 0.9038, 0.9612, 0.0503], ["Al", 0.3385, 0.6732, 0.8626], ["O", 0.3914, 0.43, 0.073], ["Al", 0.1835, 0.1676, 0.7503], ["O", 0.2448, 0.9637, 0.077], ["O", 0.6496, 0.0133, 0.1263], ["O", 0.7996, 0.3214, 0.5396], ["O", 0.0947, 0.3951, 0.3312], ["Ti", 0.0833, 0.2199, 0.2624], ["O", 0.6878, 0.2068, 0.3633], ["O", 0.5274, 0.3715, 0.2684], ["Ti", 0.9966, 0.9494, 0.6799], ["O", 0.4699, 0.8649, 0.2191], ["O", 0.8116, 0.6103, 0.5454], ["O", 0.0469, 0.5801, 0.5282], ["O", 0.0468, 0.9173, 0.823], ["Ti", 0.7149, 0.2667, 0.9092], ["O", 0.6187, 0.9029, 0.7213], ["O", 0.7252, 0.2205, 0.7464], ["Al", 0.5462, 0.4714, 0.568], ["O", 0.3123, 0.5116, 0.8569], ["O", 0.2661, 0.0912, 0.8551], ["Al", 0.3562, 0.5963, 0.1298], ["O", 0.4208, 0.7656, 0.7688], ["O", 0.2762, 0.2739, 0.6748], ["O", 0.5732, 0.9811, 0.3971], ["Ti", 0.7669, 0.8954, 0.081], ["O", 0.1466, 0.4878, 0.7121], ["O", 0.2694, 0.6764, 0.6066], ["Ti", 0.5943, 0.5404, 0.2781], ["O", 0.8667, 0.2928, 0.9472], ["O", 0.2326, 0.1878, 0.2078]]}, "run_times": ["r²SCAN and HSE06 on the channel's crystal in our DFT code (8 atoms): 26 s on 16 vCPUs (Intel Xeon).", "melt, quench and vibrations of the glass with PET-MAD, 6 runs (116 atoms): 2,642 to 3,675 s each on 4 vCPUs (AMD EPYC).", "r²SCAN relaxation of the glass in our DFT code, 6 runs (116 atoms): 158 to 396 s each on 16 vCPUs (AMD EPYC, Intel Xeon).", "levels of the glass in our DFT code, once with HSE06 and twice with dielectric-dependent PBE0, 6 runs (116 atoms): 231 to 496 s each on 16 vCPUs (AMD EPYC, Intel Xeon).", "melt and quench of the insulator on the channel with PET-MAD, 10 runs (231 atoms): 546 to 1,390 s each on 16 vCPUs (AMD EPYC, Intel Xeon).", "r²SCAN relaxation of the stack in our DFT code, 10 runs (231 atoms): 134 to 501 s each on 16 vCPUs (AMD EPYC, Intel Xeon)."]}